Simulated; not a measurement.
{"formula": "Mg3Pd12In", "space_group": "P4/mmm", "property": "orbital make-up of the electronic states", "method": {"name": "r²SCAN, with Löwdin's projections of the states", "program": "our DFT code", "known_error": "In our tests on 61 crystals, our DFT code and VASP agreed within 0.05 eV on a centre and 1 point on a share nine times in ten, but another choice of orbitals often changes a share by 10 to 60% of itself, and typically moves a centre by 0.1 eV, or by 0.3 for an early metal's d and 0.7 for a metal's p."}, "notes": ["Our DFT code projects the states on free atoms' orbitals, made orthogonal by Löwdin's method, and our own script averages over energy, so counts and shares are approximate.", "A shell's centre is the mean energy of the middle 80% of its filled states, over all its element's atoms, and its marks are the means around their 10% and 90% points. Its count includes its share of the bonds, so a formally empty shell has one too.", "Energies are from the Fermi level, and states are counted down to −12 eV, or −17 for In 5s and In 5p. A shell may have gaps between its marks, so its centre is a mean and needn't be a level. Weight in a distant band can pull a mark far out, and the centre too.", "Densities of states are of both spins, and are converged to about 5%, except beside narrow peaks and in dips. Those at the Fermi level are averaged over about 0.1 eV, so beside a steep edge they take in its tail.", "The rest of the states lies in shells that aren't named, such as most elements' outer s, or in no orbital, as between the atoms. Most metals' empty p shells aren't projected on, so their neighbours' counts and shares take in part of that weight.", "These states are calculated without spin–orbit coupling, which would split In 5p."], "values": {"filled_shells": {"Pd 4d": {"electrons_per_atom": 9.4, "centre_eV": -2.55, "lower_mark_eV": -4.3, "upper_mark_eV": -0.8}, "In 5s": {"electrons_per_atom": 1.1, "centre_eV": -5.95, "lower_mark_eV": -7.9, "upper_mark_eV": -0.5}, "In 5p": {"electrons_per_atom": 1.9, "centre_eV": -3.67, "lower_mark_eV": -5.6, "upper_mark_eV": -1.0}}, "states_at_the_fermi_level_per_eV_per_atom": 0.85, "mean_states_per_eV_per_atom_in_ranges_from_the_fermi_level": {"−1.5 to 0 eV": 1.33, "−0.3 to 0 eV": 1.06, "0 to 0.3 eV": 0.65, "0 to 1.5 eV": 0.29}, "shares_at_the_fermi_level_percent": {"Pd 4d": 82, "In 5s": 2, "In 5p": 1, "the rest": 15}, "states_at_the_fermi_level_per_eV_per_atom_of_its_element": {"Pd 4d": 0.93, "In 5s": 0.21, "In 5p": 0.17}}, "structure": {"cell": {"a": 3.943, "c": 15.836}, "sites": [["Mg", "1a", 0, 0, 0], ["Mg", "2g", 0, 0, 0.2482], ["Pd", "1c", 0.5, 0.5, 0], ["Pd", "1d", 0.5, 0.5, 0.5], ["Pd", "2h", 0.5, 0.5, 0.2465], ["Pd", "4i", 0, 0.5, 0.1235], ["Pd", "4i", 0, 0.5, 0.3716], ["In", "1b", 0, 0, 0.5]], "relaxed_in": "r²SCAN", "starting_structure": "a calculated one from the Alexandria database"}, "ground_state": {"method": "r²SCAN", "program": "our DFT code", "energy_above_hull_meV_per_atom": 17, "magnetic_order": "none"}, "notes_on_the_results": {"notes": ["Within 1.5 eV of the Fermi level the density of states, per eV and atom and averaged over about 0.1 eV, is highest (2.64) at the lower end of that range. Within 1.5 eV of the Fermi level it is lowest (0.15) at +1.00 eV."]}, "run_times": {"this_property": ["Our DFT code, r²SCAN single point with density of states (16 atoms, 243 k-points, 1,445-point k-mesh for the density of states): 19 s on 16 vCPUs (AMD EPYC)."]}}